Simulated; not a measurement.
{"formula": "Ba2InSbTe5", "space_group": "Pnma", "property": "spin–orbit splittings at the band edges", "method": {"name": "r²SCAN with spin–orbit coupling", "program": "dft", "known_error": "In our tests on 11 semiconductors with no atom heavier than tellurium, r²SCAN's split-off energies were typically 5% under the measured ones (in Carrier and Wei, arXiv:cond-mat/0403409), while its gaps are usually too narrow, and its spin splittings have had only one test against measurement (Sakano et al., arXiv:1205.3005)."}, "notes": ["The bands, and so the gap, were made self-consistent with spin–orbit coupling, with no atom moved.", "The crystal has an inversion, which with time reversal keeps every level twofold, so no band's spins are split.", "Coordinates of k are in the reciprocal axes of the conventional cell.", "The remaining notes are on the crystal's structure and ground state.", "Without spin–orbit coupling, a narrow gap in r²SCAN+rVV10 of a compound of Sb, Te, Hg or Tl can be too wide as well as too narrow."], "structure": {"cell": {"a": 13.925, "b": 4.596, "c": 20.345}, "sites": [["Ba", "4c", 0.0509, 0.25, 0.1337], ["Ba", "4c", 0.4268, 0.25, 0.1251], ["In", "4c", 0.3228, 0.25, 0.8178], ["Sb", "4c", 0.2683, 0.25, 0.4655], ["Te", "4c", 0.092, 0.25, 0.9628], ["Te", "4c", 0.2595, 0.25, 0.6055], ["Te", "4c", 0.2904, 0.25, 0.2936], ["Te", "4c", 0.3965, 0.25, 0.9487], ["Te", "4c", 0.4992, 0.25, 0.7554]], "relaxed_in": "r²SCAN+rVV10", "starting_structure": "a measured one from the Crystallography Open Database"}, "values": {"r²SCAN_gap_without_the_coupling_eV": 0.95, "r²SCAN_gap_with_the_coupling_eV": 0.9, "valence_top_at": "near k = (0, 0.27, 0)", "conduction_bottom_at": "Γ", "valence_spin_splitting_meV": 0, "valence_spin_splitting_coefficient_α_eV_Å": 0, "conduction_spin_splitting_meV": 0, "conduction_spin_splitting_coefficient_α_eV_Å": 0}, "ground_state": {"method": "r²SCAN+rVV10", "program": "dft", "energy_above_hull_meV_per_atom": 0, "magnetic_order": "none"}, "notes_on_the_results": {"notes": ["Without the coupling, neither edge is a threefold level that lies clear of the other bands, so no split-off energy is given."]}, "run_times": {"this_property": ["r²SCAN single point (36 atoms, 8 k-points): 32 s on 4 vCPUs (AMD EPYC).", "r²SCAN single point (36 atoms, 32 k-points): 54 s on 16 vCPUs (AMD EPYC).", "r²SCAN single point with band energies, 3 runs (36 atoms, 20 k-points): from 36 s (bands at 15 k-points) to 66 s (bands at 21 k-points) on 16 vCPUs (AMD EPYC), summing to 2.7 min.", "r²SCAN+SOC single point with band energies (36 atoms, 12 k-points, with a search for the band edges over many further k-points): 2.8 min on 16 vCPUs (AMD EPYC).", "Together these used 1.7 vCPU-hours."]}}